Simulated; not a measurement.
{"formula": "Na2ZrGe2O7", "space_group": "P-1", "property": "large polarons", "method": {"name": "r²SCAN, by Fröhlich's model and Feynman's solution of it, from the band masses, the Born charges and the vibrations at Γ", "program": "dft", "known_error": "In our tests on six simple semiconductors and halides, the electrons' coupling lay within 20% of the value that follows from measurements in five (listed by Devreese, arXiv:cond-mat/0004497) and was half of it in CuCl (whose measured phonon we took from memory), and holes, edges of d or f bands and compounds of Pb, Bi or Po weren't tested."}, "notes": ["Masses are in electron masses, at the polar phonons' energy from each band edge, and α is the Fröhlich coupling. The model leaves out short-range forces, which can trap a carrier whatever its α.", "The remaining notes are on the crystal's structure and ground state.", "The gap in r²SCAN is typically 20 to 30% too narrow, by our tests."], "caution": "Some of these results are doubtful; see the notes after them.", "structure": {"cell": {"a": 5.641, "b": 6.65, "c": 9.157, "alpha": 70.23, "beta": 89.02, "gamma": 87.21}, "sites": [["Na", "2i", 0.2255, 0.4085, 0.1192], ["Na", "2i", 0.2699, 0.1571, 0.5055], ["Zr", "2i", 0.2678, 0.8014, 0.2771], ["Ge", "2i", 0.1977, 0.5529, 0.6644], ["Ge", "2i", 0.2755, 0.8536, 0.8561], ["O", "2i", 0.0471, 0.0202, 0.7532], ["O", "2i", 0.1021, 0.504, 0.3409], ["O", "2i", 0.2149, 0.5928, 0.8493], ["O", "2i", 0.2517, 0.7906, 0.5142], ["O", "2i", 0.2793, 0.7969, 0.0545], ["O", "2i", 0.4026, 0.3504, 0.6693], ["O", "2i", 0.4461, 0.0905, 0.2301]], "relaxed_in": "r²SCAN", "starting_structure": "a calculated one from the Materials Project"}, "values": {"electron_frohlich_coupling": 2.49, "electron_polaron_binding_meV": 161, "electron_polaron_mass_m_e": 0.8, "hole_frohlich_coupling": 8.66, "hole_polaron_binding_meV": null, "hole_polaron_mass_m_e": null, "mean_longitudinal_polar_phonon_meV": 62}, "ground_state": {"method": "r²SCAN", "program": "dft", "energy_above_hull_meV_per_atom": 0, "magnetic_order": "none"}, "notes_on_the_results": {"notes": ["ε∞ is 3.15 and ε₀ is 11.7, and 1/ε∞ − 1/ε₀, as a mean over directions, is 0.230. The longitudinal polar modes that screen most lie between 32 and 116 meV. One mean stands for them only roughly.", "Electrons, at Γ: the conductivity mass is 0.49, and α uses ⟨√m⟩² = 0.49. Summed over the polar modes, α is 2.49, and with a mean phonon of 62 meV the length √(ħ/2mω) is 11.2 Å. The polaron is bound by 161 meV, and its mass is 0.80.", "Holes, at Γ: the conductivity mass is 4.7, and α uses ⟨√m⟩² = 5.9. Summed over the polar modes, α is 8.66, and with a mean phonon of 62 meV the length √(ħ/2mω) is 3.2 Å. The polaron is bound by 675 meV, and its mass is 600. With the band's anisotropy, the coupling is taken to add to the polaron's mass as α = 10.27 would in a round band. By direction and band, the masses run from about 2.6 to 27 or more, so one mass stands for them only roughly. The polaron's binding and mass count as no value, since so strongly coupled a carrier may well trap itself and hop, which a large polaron's model doesn't describe."]}, "run_times": {"this_property": ["r²SCAN DFPT Γ-point phonons, permittivity and Born charges with their ground state (24 atoms, 36 k-points, further k-points of its own for the field's response): 84 s on 16 vCPUs (Intel Xeon).", "r²SCAN single point with band energies (24 atoms, 36 k-points, bands at 189 k-points): 20 s on 16 vCPUs (Intel Xeon).", "Together these used 28 vCPU-minutes."]}}